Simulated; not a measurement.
{"formula": "Cs2PaPu2Se6", "space_group": "C2/m", "property": "band gap", "method": {"name": "HSE06, without phonons or spin–orbit coupling", "program": "dft", "known_error": "We have no test on such magnets, and in our tests on four magnetic dioxides of actinides HSE06 missed the measured gap by 0.3 eV on average."}, "notes": ["Whether the gap is direct is judged in the zone of the magnetic cell, which is twice as large as the crystal's primitive cell and folds its bands.", "Spin–orbit coupling, which is left out, splits a partly filled f shell, and may change this gap markedly.", "The remaining notes are on the crystal's structure and ground state.", "Few compounds of Pa have been made, so a missing competing phase is likelier than usual.", "A partly filled 5f shell has several states in r²SCAN, and a calculation can end in one that is up to 0.1 eV per atom above the lowest, with another gap and another ranking of the magnetic orders.", "The ground state's moments on protactinium and plutonium are the spins alone, without the orbital moments that spin–orbit coupling brings. The real moments on protactinium and plutonium, and their order, may be quite different, or they may vanish.", "r²SCAN puts the filled 5f levels of protactinium and plutonium too high and the empty ones too low, so the real gap may be much wider than r²SCAN's.", "r²SCAN+rVV10 can choose the wrong magnetic order, or give one to a crystal that really has none."], "caution": "The crystal's structure or ground state is in some doubt; see the notes after the results.", "structure": {"cell": {"a": 7.412, "b": 12.733, "c": 8.799, "beta": 106.48}, "sites": [["Cs", "4g", 0, 0.1688, 0], ["Pa", "2c", 0, 0, 0.5], ["Pu", "4h", 0, 0.3337, 0.5], ["Se", "4i", 0.2632, 0, 0.3154], ["Se", "8j", 0.2259, 0.1634, 0.6851]], "relaxed_in": "r²SCAN+rVV10", "starting_structure": "a calculated one from the Alexandria database"}, "values": {"band_gap_eV": 2.22, "gap_type": "direct", "least_direct_gap_eV": 2.22, "band_gap_with_spin_orbit_eV": null}, "ground_state": {"method": "r²SCAN+rVV10", "program": "dft", "energy_above_hull_meV_per_atom": 10, "band_gap_eV": 0.2, "band_gap_with_spin_orbit_eV": 0.2, "magnetic_order": "antiferromagnetic"}, "notes_on_the_results": {"notes": ["HSE06 with spin–orbit coupling isn't set up here for magnets. The change that the coupling makes in r²SCAN+rVV10 would leave a gap of 2.21 eV, but what it does to this partly filled shell there needn't hold in HSE06.", "The remaining notes are on the crystal's structure and ground state.", "The ground state's band edges weren't searched for again with spin–orbit coupling, so its gap with that may be too wide."]}, "run_times": {"this_property": ["HSE06 single point with band energies, 2 runs (22 atoms, 12 k-points, bands at 4 k-points, spin-polarised): 21 to 40 min each on 32 vCPUs (Intel Xeon).", "PBEsol+U single point, 2 runs (22 atoms, 4 k-points, spin-polarised): 58 s to 8.7 min each on 4 vCPUs (Intel Xeon).", "PBEsol+U search for the lowest filling of the orbitals (22 atoms, 4 k-points, spin-polarised, light settings): 1.8 min on 16 vCPUs (Intel Xeon).", "Together these used 34 vCPU-hours."]}}